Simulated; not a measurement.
{"formula": "Ti3CoIr2", "space_group": "P4/mmm", "property": "magnetocrystalline anisotropy and orbital moments", "method": {"name": "r²SCAN with spin–orbit coupling, in the projected form, by second variation, summed by tetrahedra", "program": "dft", "known_error": "On 20 ferromagnetic metals in our tests, given their measured structures and orders, it had the measured easy direction for 16 and the anisotropy constant within a factor of two for 10, but another order can reverse its sign. r²SCAN has no unique form for spins that can tilt. On 60 random magnets with small cells, in the DFT code but with smearing, older PAW data and coarser k-meshes, the spin–orbit part in its multicollinear form, which we trust less, differed from the projected form's by a median of 21%, and had the other sign for 6. In the projected form, second variation came within 10% of self-consistent runs for 56 of the 58 of those that had both."}, "notes": ["With so heavy an element, second variation can be a third off a self-consistent result.", "The anisotropy is for 0 K, and includes the dipolar energy. We haven't tested the orbital moments against measurements.", "An element's sites are numbered as they come in the structure.", "The remaining notes are on the crystal's structure and ground state.", "r²SCAN puts the magnetic metals Cr, Fe and Co too low in energy beside many of their compounds, so one that has been made can seem unstable, most of all where that element is among its competing phases.", "r²SCAN can give a metal moments that are too large, or that the real one lacks, and can choose the wrong order."], "caution": "The crystal's structure or ground state is in some doubt; see the notes after the results.", "structure": {"cell": {"a": 2.97, "c": 9.778}, "sites": [["Ti", "1a", 0, 0, 0], ["Ti", "2g", 0, 0, 0.3457], ["Co", "1d", 0.5, 0.5, 0.5], ["Ir", "2h", 0.5, 0.5, 0.1786]], "relaxed_in": "r²SCAN", "starting_structure": "a calculated one from the Alexandria database"}, "values": {"anisotropy_constant_MJ_per_m3": -0.35, "anisotropy_energy_meV_per_magnetic_atom": -0.19, "easy_plane_at_right_angles_to": "c", "direction_is_clear_of_the_k_point_error": true, "spin_magnetisation_T": 0.11, "orbital_moments_μB": {"spins along c": {"Ti1": 0.001, "Ti2": 0.0, "Co": 0.046, "Ir": 0.0}, "spins along [110]": {"Ti1": -0.027, "Ti2": 0.003, "Co": 0.044, "Ir": 0.011}}}, "ground_state": {"method": "r²SCAN", "program": "dft", "energy_above_hull_meV_per_atom": 47, "magnetic_order": "ferromagnetic", "kind_of_order_is_decided_in_this_method": false}, "notes_on_the_results": {"notes": ["Spin–orbit coupling is added to the collinear state by second variation. In r²SCAN the spin moments within atomic spheres are Ti1 −0.17, Ti2 −0.11, Co 1.53, Ir −0.05 μB.", "The spins lie in the plane at right angles to c. Along c they cost 0.189 meV per magnetic atom more, so K = −0.351 MJ/m³, to within about 0.046 from the k-points and how they are summed.", "In meV per magnetic atom, the energy along [110] less that along c is made of −0.152 from spin–orbit coupling in second variation with smearing, −0.015 from removing the smearing and −0.021 from the dipolar fields between the atoms (without a sample's shape). Half the change in each element's spin–orbit energy is Ti −0.006, Co +0.003, Ir −0.100. That splits what two elements cause together equally between them, and would add up to the first part if second order were exact.", "Orbital moments are means over a site's atoms, projected on orthogonalised (Löwdin) atomic orbitals, in second variation, and positive where parallel to the atom's spin.", "The anisotropy field 2|K|/M would be 8.2 T, but no field, magnetic hardness or energy product is given as a value where μ₀M is under 0.2 T.", "The dipolar part is summed over the spin density of the run without spin–orbit coupling. It leaves out each atom's field on itself, taking an atom to be all the points that lie nearest to it. With touching spheres as the atoms, it would be −0.022 meV per magnetic atom, in place of −0.021.", "In its projected form, r²SCAN sees the spin density only along the direction that is being tested, so a tilt of the spins away from that direction has no exchange field.", "The finest k-mesh has 13,122 points. The directions' energies are summed on it by tetrahedra, which have no smearing but converge more slowly with the k-mesh. The density, the spin and orbital moments and the elements' shares have a Gaussian smearing of 0.1 eV. The PAW data and the cutoff, of 627 eV, are the defaults of the DFT code.", "The remaining notes are on the crystal's structure and ground state.", "The magnetic order is undecided, since the lowest states are too close to rank with confidence."]}, "run_times": {"this_property": ["r²SCAN single point (6 atoms, 486 k-points, spin-polarised): 35 s on 4 vCPUs (Intel Xeon).", "NumPy and SciPy, dipolar sum over the spin density: 4 s on 4 vCPUs (Intel Xeon).", "r²SCAN single point with force-theorem magnetic anisotropy, continued from the converged state, 2 runs (6 atoms, 486 k-points, spin-polarised): 4.6 min (3,888-point k-mesh for the non-self-consistent bands) and 8.2 min (13,122-point k-mesh for the non-self-consistent bands) on 4 vCPUs (Intel Xeon).", "Together these used 54 vCPU-minutes."]}}